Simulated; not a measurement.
{"formula": "Ba2Sr6MnTi7O24", "space_group": "Cmm2", "property": "orbital make-up of the electronic states", "method": {"name": "r²SCAN+U (U = 1.7 eV on Mn and 1.4 eV on Ti), with Löwdin's projections of the states", "program": "our DFT code", "known_error": "In our tests on eleven compounds of Cr to Ni, VASP's U, which acts on other orbitals than our DFT code's, gave the d states 1 to 9 points more of the valence edge, in one made the lowest empty state another band's, and moved the d states' centre up by up to 0.4 eV and the anion's p down by up to 0.6 in the five where those were compared, while another choice of orbitals often changes a share by 10 to 60% of itself."}, "notes": ["Our DFT code projects the states on free atoms' orbitals, made orthogonal by Löwdin's method, and our own script averages over energy, so counts and shares are approximate.", "A shell's centre is the mean energy of the middle 80% of its filled states, over all its element's atoms, and its marks are the means around their 10% and 90% points. Its count includes its share of the bonds, so a formally empty shell has one too.", "What a shell has below the lowest energy that is counted, as in the 2s bands of N, O and F, is left out, so its count can be short.", "Energies are from the valence-band top, and states are counted down to −12 eV, or −17 for Ba 5p. A shell may have gaps between its marks, so its centre is a mean and needn't be a level. Weight in a distant band can pull a mark far out, and the centre too.", "The U lowers the filled states of the shell that it acts on and raises the empty ones, so these figures depend on its size.", "The shares of the highest filled and the lowest empty state are means over any states that are degenerate with them. Those within 0.3 eV can differ, since a flatter band nearby can outweigh that state.", "The rest of the states lies in shells that aren't named, such as most elements' outer s, or in no orbital, as between the atoms. Most metals' empty p shells aren't projected on, so their neighbours' counts and shares take in part of that weight.", "The empty d shells of Ba and Sr are projected on for the shares, and not for the counts.", "The d shells of Ba and Sr are wide enough to take in part of the neighbours' states, so their weight in the filled states can be too high.", "These states are calculated without spin–orbit coupling, which would split Ba 5p.", "The remaining notes are on the crystal's structure and ground state.", "In our tests on oxides, the gap in r²SCAN with a U missed measured ones by 0.5 eV on average, and was about as often too wide as too narrow.", "r²SCAN+U can choose the wrong magnetic order, or give one to a crystal that really has none."], "structure": {"cell": {"a": 11.084, "b": 11.087, "c": 7.844}, "sites": [["Ba", "4d", 0.2485, 0, -0.0021], ["Sr", "4d", 0.2488, 0, 0.4942], ["Sr", "4e", 0, 0.2475, -0.0024], ["Sr", "4e", 0, 0.249, 0.4945], ["Mn", "2a", 0, 0, 0.2481], ["Ti", "2a", 0, 0, 0.74], ["Ti", "2b", 0, 0.5, 0.2467], ["Ti", "2b", 0, 0.5, 0.7422], ["Ti", "4c", 0.25, 0.25, 0.2477], ["Ti", "4c", 0.25, 0.25, 0.7426], ["O", "2a", 0, 0, 0.0044], ["O", "2a", 0, 0, 0.4949], ["O", "2b", 0, 0.5, 0.4988], ["O", "2b", 0, 0.5, 1.0003], ["O", "4c", 0.25, 0.25, 0.4982], ["O", "4c", 0.25, 0.25, 1], ["O", "8f", 0.1218, 0.1241, 0.2532], ["O", "8f", 0.1237, 0.1257, 0.7441], ["O", "8f", 0.1244, 0.3738, 0.2534], ["O", "8f", 0.1242, 0.3738, 0.7448]], "relaxed_in": "r²SCAN+U (U = 1.7 eV on Mn and 1.4 eV on Ti)", "starting_structure": "a calculated one from the Materials Project"}, "values": {"filled_shells": {"Ba 5p": {"electrons_per_atom": 5.9, "centre_eV": -10.04, "lower_mark_eV": -10.2, "upper_mark_eV": -7.6}, "Mn 3d": {"electrons_per_atom": 4.8, "centre_eV": -4.09, "lower_mark_eV": -5.1, "upper_mark_eV": -1.2}, "Ti 3d": {"electrons_per_atom": 1.9, "centre_eV": -3.3, "lower_mark_eV": -4.4, "upper_mark_eV": -1.7}, "O 2p": {"electrons_per_atom": 5.1, "centre_eV": -2.25, "lower_mark_eV": -4.2, "upper_mark_eV": -0.6}}, "shares_within_0.3_eV_of_the_valence_band_top_percent": {"O 2p": 97, "Sr 4d": 1, "the rest": 1}, "shares_within_0.3_eV_of_the_conduction_band_bottom_percent": {"Mn 3d": 49, "O 2p": 30, "Ti 3d": 12, "the rest": 8}, "shares_of_the_highest_filled_state_percent": {"O 2p": 99, "the rest": 1}, "shares_of_the_lowest_empty_state_percent": {"Mn 3d": 51, "O 2p": 24, "Ti 3d": 15, "the rest": 9}}, "ground_state": {"method": "r²SCAN+U", "program": "our DFT code", "energy_above_hull_meV_per_atom": 14, "magnetic_order": "antiferromagnetic"}, "notes_on_the_results": {"notes": ["The highest energy at which Ba 5p holds most of the states is −9.75 eV, and the next band begins 4.55 eV above that."]}, "run_times": {"this_property": ["Our DFT code, r²SCAN+U single point with density of states, 2 runs (80 atoms, 4×4×4 k-mesh, 7×7×7 k-mesh for the density of states, spin-polarised): 35 to 40 min each on 16 vCPUs (AMD EPYC).", "Of these, the runs added for the analysis of the shells (methods run: r²SCAN+U) used 9.3 vCPU-hours.", "Of these, the runs added for the analysis of the band edges (methods run: r²SCAN+U) used 11 vCPU-hours.", "A calculation may also rest on runs that weren't added for it."]}}